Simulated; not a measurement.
{"formula": "Co2SiO4", "space_group": "Pnma", "property": "the elastic constants, and the bulk, shear and Young's moduli, in a hybrid", "method": {"name": "small strains in a hybrid, starting from the crystal as relaxed in B3LYP", "program": "dft", "run_in": "B3LYP", "as_run": ["The DFT code strained the relaxed crystal in B3LYP. Its stresses aren't corrected for its coarse k-mesh, since r²SCAN may not hold this insulator's state."], "in_general": "The crystal is strained slightly along each independent direction, in the hybrid that relaxed it and its own magnetic order. Each cell's atoms are relaxed on a coarse k-mesh, and r²SCAN's change of stress on a fine one corrects for that, except in a magnetic or correlated insulator, or where a strain nearly closes r²SCAN's gap. The moduli are Hill's means at 0 K. The DFT code relaxes the crystal and each strained cell's atoms, and gives the stresses. Our own scripts combine them and fit the constants."}, "caution": "Some of these results are doubtful; see the notes after them.", "structure": {"cell": {"a": 10.402, "b": 6.066, "c": 4.818}, "sites": [["Co", "4a", 0, 0, 0], ["Co", "4c", 0.2229, 0.25, 0.4925], ["Si", "4c", 0.4053, 0.25, 0.9281], ["O", "4c", 0.0505, 0.25, 0.7144], ["O", "4c", 0.4077, 0.25, 0.2656], ["O", "8d", 0.1628, 0.5348, 0.283]], "relaxed_in": "B3LYP", "starting_structure": "a measured one from the Crystallography Open Database"}, "values": {"bulk_modulus_in_GPa": 138, "shear_modulus_in_GPa": 54, "Young's_modulus_in_GPa": 144}, "notes_on_the_results": {"notes": ["The DFT code strained the relaxed crystal in B3LYP. Its stresses aren't corrected for its coarse k-mesh, since r²SCAN may not hold this insulator's state.", "Elastic constants in GPa (atoms relaxed under strains of about 1%, x along a and y in the plane of a and b, averaged over magnetic domains): C₁₁ = 189, C₁₂ = 94.1, C₁₃ = 89.3, C₂₂ = 222, C₂₃ = 93.9, C₃₃ = 291, C₄₄ = 60.8, C₅₅ = 59.2, C₆₆ = 28.3.", "A polycrystal, by Hill's mean: bulk modulus 138 GPa, shear modulus 54.3 GPa, Young's modulus 144 GPa, Poisson's ratio 0.33."]}, "run_times": {"this_calculation": ["B3LYP relaxation in a fixed cell for the elastic constants, 13 runs (28 atoms, 18 k-points, spin-polarised): from 1.7 min (3 steps) to 9.1 min (5 steps) on 16 vCPUs, summing to 68 min."]}}